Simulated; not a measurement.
{"material": "PdH on InGaP₂(110)", "family": "metallic compounds on III–V and II–VI semiconductors", "design": {"semiconductor": "InGaP2", "face": "(110)", "contact": "PdH"}, "name": "PdH on InGaP₂(110)", "semiconductor": "InGaP2", "semiconductor_face": "(110)", "contact": "PdH", "contact_structure": "relaxed from COD 1539199", "contact_space_group": "Fm-3m", "spin": "none, so any magnetic order is left out", "terminating_element": null, "segregated_element": null, "method": "Periodic cells of alternating semiconductor and contact, each with two interfaces and its own orientation of the contact, which takes the strain. The learned potential PET-MAD chose each cell's endings and arrangement. Our DFT code then relaxed all but the semiconductor's middle in r²SCAN (PAW, 480 eV). A barrier joins r²SCAN's Fermi level to the bulk's HSE06 band edges through the electrostatic potential in that middle, with spin–orbit coupling in the valence edge. It and the interface energy are means of the cell's two interfaces. The interface energy is against the bulk semiconductor and the strained contact, whose strain energy is the learned potential's, at the chemical potentials given, which are in the middle of any range that is left free, and against the pure element for any added atoms. That with no reservoir has each cell at the potentials that favour it least, of those that the two crystals allow with the difference between the two mixed elements held as given. A relaxation has settled once its forces are under 0.12 eV/Å and the next step promises under 0.03 eV, or once they are under 0.35 eV/Å and two steps have gained under 0.03 eV.", "check_against_measurements": {"summary": "This method failed its comparison with measurements on such contacts. Against 47 published barriers of cleanly laid contacts on III–V crystals, nearly all pure metals and two on an antimony-covered face, it was 0.30 eV off (root mean square), and 0.19 eV too low on average. The difference between two contacts on one crystal was 0.22 eV off, which is worse than the 0.17 eV of predicting none, though the difference between two semiconductors under one metal did beat that. These compounds, the ordered alloys and interface energies are unchecked. So these values are this method's, and aren't known to be a real contact's.", "properties": {}}, "notes": ["every interface is clean and at 0 K; the search lets the outer 3 to 4 Å of each crystal mix, which for a reactive metal can take up most or all of the contact, as that may be only 11 Å thick", "the search is short and can miss the lowest arrangement, and the barriers have no image lowering or band bending", "the k-mesh is shifted to leave out the zone's centre, so states at a band's very edge aren't sampled; a negative barrier means that the Fermi level lies in the band, and its size is rough", "VASP supplied the band edges' small steps from the k-mesh to the true extrema, and the spin–orbit shift", "the two mixed elements' chemical potentials differ as the energies of formation of InP and GaP do, or as nearly as the contact allows", "InGaP₂ is an ordered crystal, which stands for the alloy with equal parts"], "caution": "Some of these results are doubtful; see the notes after them.", "electron_barrier_eV": 0.95, "hole_barrier_eV": 0.78, "hse06_band_gap_eV": 1.73, "interface_energy_J_per_m2": -0.39, "interface_energy_with_no_reservoir_J_per_m2": -0.28, "values_are": "means over the cells", "cells_without_a_result": 0, "barrier_standard_error_eV": 0.1, "barrier_standard_error_is": "from the 0.14 eV by which such a contact's cells usually scatter", "chemical_potentials_against_the_elements_eV": {"In": -0.35, "Ga": -0.64, "P": -0.35, "Pd": -0.07, "H": -0.07}, "cells": [{"contact_face": "(111)", "contact_strains_percent": [6.2, -1.5], "area_angstrom2": 91.5, "formula": "H59Ga24In28P51Pd75", "electron_barrier_eV": 1.03, "hole_barrier_eV": 0.7, "interface_energy_J_per_m2": -0.51, "k_mesh": [6, 2, 1], "largest_force_eV_per_angstrom": 0.058, "relaxation_settled": true, "thickest_mixed_layer_angstrom": 2.4, "contact_atoms": 134, "contact_atoms_over_3.6_angstrom_from_the_semiconductors": 66, "structure_from_the_learned_potential": {"lattice_angstrom": [[0.0, 5.714, 0.0], [-16.008, 0.0, 0.0], [7.362, 2.483, 39.857]], "species": ["Pd", "Pd", "Pd", "Pd", "Pd", "Pd", "Pd", "Pd", "Pd", "Pd", "Pd", "Pd", "H", "H", "H", "H", "H", "H", "H", "H", "H", "H", "H", "In", "In", "Pd", "Pd", "Pd", "Pd", "Pd", "Pd", "Pd", "Pd", "Pd", "Pd", "In", "P", "P", "P", "In", "P", "Pd", "Pd", "Pd", "P", "P", "P", "Ga", "Ga", "Ga", "Ga", "P", "In", "In", "In", "In", "P", "P", "P", "P", "Ga", "P", "Ga", "P", "Ga", "P", "Ga", "P", "P", "In", "P", "In", "P", "In", "P", "In", "Ga", "P", "Ga", "P", "Ga", "P", "Ga", "P", "P", "In", "P", "In", "P", "In", "P", "In", "Ga", "P", "Ga", "P", "Ga", "P", "Ga", "P", "P", "In", "P", "In", "P", "In", "P", "In", "Ga", "P", "Ga", "P", "Ga", "P", "Ga", "P", "P", "P", "P", "P", "In", "In", "In", "In", "Ga", "Ga", "Ga", "P", "Ga", "P", "P", "P", "P", "Pd", "Pd", "In", "Pd", "Pd", "P", "P", "Pd", "Pd", "In", "H", "Pd", "Pd", "Pd", "Pd", "Pd", "Pd", "In", "In", "Pd", "Pd", "H", "H", "H", "H", "H", "H", "H", "H", "H", "H", "H", "Pd", "Pd", "Pd", "Pd", "Pd", "Pd", "Pd", "Pd", "Pd", "Pd", "Pd", "Pd", "H", "H", "H", "H", "H", "H", "H", "H", "H", "H", "H", "H", "Pd", "Pd", "Pd", "Pd", "Pd", "Pd", "Pd", "Pd", "Pd", "Pd", "Pd", "Pd", "H", "H", "H", "H", "H", "H", "H", "H", "H", "H", "H", "H", "Pd", "Pd", "Pd", "Pd", "Pd", "Pd", "Pd", "Pd", "Pd", "Pd", "Pd", "Pd", "H", "H", "H", "H", "H", "H", "H", "H", "H", "H", "H", "H"], "cartesian_positions_angstrom": [[-11.289, 3.437, -16.364], [-8.61, 1.994, -16.372], [-11.28, 0.616, -16.388], [-14.089, 4.854, -16.379], [-5.982, 3.414, -16.409], [-3.394, 4.921, -16.398], [-0.791, 3.501, -16.359], [-8.738, 4.844, -16.392], [-0.736, 0.634, -16.311], [-3.372, 2.014, -16.357], [-5.956, 0.559, -16.282], [-13.914, 2.008, -16.048], [-2.507, 3.52, -15.817], [-7.702, 0.522, -15.794], [-7.643, 3.475, -15.729], [-13.002, 0.449, -15.668], [-10.474, 4.876, -15.585], [-4.996, 4.711, -15.618], [-4.954, 2.208, -15.474], [-15.428, 1.772, -15.197], [-0.375, 4.894, -15.248], [-13.755, 3.577, -15.17], [-6.021, 0.499, -14.534], [-10.184, 1.927, -14.152], [-1.884, 1.834, -14.034], [-4.337, 3.369, -14.036], [-4.32, 0.509, -13.906], [-15.422, 3.298, -13.895], [-15.362, 0.432, -13.847], [-7.763, 3.326, -13.9], [-7.67, 0.483, -13.882], [-12.544, 3.351, -13.802], [-12.626, 0.479, -13.822], [-1.843, 4.864, -13.827], [-10.145, 4.954, -13.753], [-5.986, 2.058, -12.366], [-3.606, 4.667, -12.208], [-0.069, 4.704, -12.173], [-11.892, 4.792, -12.146], [-14.012, 2.028, -12.102], [-8.39, 4.685, -12.129], [-5.988, 4.808, -12.082], [-10.181, 3.158, -11.756], [-1.823, 3.166, -11.726], [-1.975, 1.426, -10.158], [-10.016, 1.46, -10.143], [-5.99, 1.202, -10.006], [-3.899, 5.717, -9.981], [-0.076, 5.712, -9.936], [-8.103, 5.744, -9.946], [-11.916, 5.751, -9.91], [-14.01, 1.205, -9.813], [-2.01, 2.8, -8.043], [-5.996, 2.873, -8.045], [-9.99, 2.819, -8.03], [-14.006, 2.925, -7.966], [-3.972, 4.393, -8.005], [-8.02, 4.398, -7.992], [-0.042, 4.386, -7.975], [-11.963, 4.393, -7.972], [-12.006, 0.0, -6.003], [-14.007, 1.308, -6.003], [-8.004, 0.0, -6.003], [-10.005, 1.308, -6.003], [-4.002, 0.0, -6.003], [-6.003, 1.308, -6.003], [0.0, 0.0, -6.003], [-2.001, 1.308, -6.003], [-12.006, 4.406, -4.002], [-14.007, 2.857, -4.002], [-8.004, 4.406, -4.002], [-10.005, 2.857, -4.002], [-4.002, 4.406, -4.002], [-6.003, 2.857, -4.002], [0.0, 4.406, -4.002], [-2.001, 2.857, -4.002], [-12.006, 0.0, -2.001], [-14.007, 1.308, -2.001], [-8.004, 0.0, -2.001], [-10.005, 1.308, -2.001], [-4.002, 0.0, -2.001], [-6.003, 1.308, -2.001], [0.0, 0.0, -2.001], [-2.001, 1.308, -2.001], [-12.006, 4.406, 0.0], [-14.007, 2.857, 0.0], [-8.004, 4.406, 0.0], [-10.005, 2.857, 0.0], [-4.002, 4.406, 0.0], [-6.003, 2.857, 0.0], [0.0, 4.406, 0.0], [-2.001, 2.857, 0.0], [-12.006, 0.0, 2.001], [-14.007, 1.308, 2.001], [-8.004, 0.0, 2.001], [-10.005, 1.308, 2.001], [-4.002, 0.0, 2.001], [-6.003, 1.308, 2.001], [0.0, 0.0, 2.001], [-2.001, 1.308, 2.001], [-12.006, 4.406, 4.002], [-14.007, 2.857, 4.002], [-8.004, 4.406, 4.002], [-10.005, 2.857, 4.002], [-4.002, 4.406, 4.002], [-6.003, 2.857, 4.002], [0.0, 4.406, 4.002], [-2.001, 2.857, 4.002], [-12.006, 0.0, 6.003], [-14.007, 1.308, 6.003], [-8.004, 0.0, 6.003], [-10.005, 1.308, 6.003], [-4.002, 0.0, 6.003], [-6.003, 1.308, 6.003], [0.0, 0.0, 6.003], [-2.001, 1.308, 6.003], [-8.015, 4.355, 7.911], [-3.951, 4.386, 7.93], [-0.031, 4.374, 7.992], [-12.021, 4.395, 8.01], [-5.96, 2.888, 7.982], [-10.039, 2.829, 8.06], [-14.025, 2.836, 8.076], [-1.993, 2.78, 8.101], [-7.923, 5.777, 9.72], [-4.011, 5.763, 9.835], [-0.05, 5.658, 9.979], [-5.968, 1.361, 9.973], [-11.983, 5.693, 10.01], [-9.999, 1.323, 10.108], [-14.042, 1.224, 10.079], [-2.028, 1.353, 10.27], [-4.117, 4.186, 11.647], [-10.47, 2.913, 11.749], [-8.323, 1.166, 11.952], [-7.963, 4.067, 11.919], [-5.688, 2.565, 11.927], [-2.256, 2.898, 12.075], [-0.547, 4.539, 12.141], [-11.843, 4.694, 12.217], [-2.578, 5.752, 12.523], [-14.211, 4.579, 12.476], [-14.221, 1.788, 12.567], [-6.861, 1.262, 13.026], [-9.906, 4.734, 13.763], [-4.621, 4.298, 13.896], [-0.115, 3.083, 13.988], [-12.345, 3.169, 13.995], [-0.112, 5.977, 13.979], [-12.406, 6.071, 14.021], [-4.282, 1.542, 14.094], [-9.945, 1.735, 14.146], [-7.179, 5.538, 14.166], [-7.262, 2.668, 14.203], [-7.53, 4.084, 15.275], [-15.452, 1.605, 15.219], [-3.379, 4.318, 15.181], [-15.414, 4.332, 15.28], [-13.155, 4.746, 15.446], [-13.054, 1.808, 15.248], [-5.782, 5.573, 15.34], [-1.588, 5.957, 15.452], [-7.709, 1.662, 15.759], [-1.683, 3.032, 15.569], [-9.854, 4.686, 15.605], [-14.125, 3.428, 16.184], [-14.178, 0.556, 16.177], [-3.36, 5.795, 16.188], [-3.394, 2.937, 16.304], [-6.006, 1.335, 16.366], [-0.854, 1.644, 16.341], [-8.879, 6.109, 16.375], [-11.569, 1.856, 16.376], [-0.838, 4.496, 16.374], [-8.949, 3.239, 16.364], [-6.048, 4.174, 16.44], [-11.484, 4.72, 16.421], [-2.765, 4.518, 17.948], [-2.983, 1.458, 17.389], [-5.634, 5.522, 17.689], [-8.143, 4.315, 18.002], [-5.477, 2.844, 17.612], [-8.202, 1.42, 18.034], [-10.599, 6.23, 17.247], [-13.526, 4.478, 17.827], [-10.648, 3.238, 17.188], [-13.569, 1.549, 17.705], [-0.185, 6.081, 17.936], [-0.185, 3.234, 17.895], [-4.531, 1.654, 18.698], [-4.438, 4.506, 18.76], [-7.211, 2.872, 18.725], [-9.94, 1.598, 18.721], [-7.164, 5.746, 18.76], [-9.804, 4.444, 18.847], [-12.566, 3.198, 18.748], [-15.181, 1.817, 18.643], [-12.632, 6.053, 18.695], [-15.164, 4.676, 18.665], [-1.837, 3.156, 18.772], [-1.903, 6.021, 18.678], [-3.523, 5.768, 19.822], [-3.546, 2.948, 19.741], [-6.241, 1.495, 19.479], [-9.286, 5.67, 20.215], [-6.493, 4.515, 20.32], [-9.357, 2.867, 20.024], [-11.618, 1.729, 19.554], [-14.281, 6.091, 19.611], [-11.467, 4.528, 19.779], [-14.07, 3.068, 19.928], [-1.225, 1.722, 20.321], [-1.21, 4.478, 20.369], [-5.638, 3.095, 21.166], [-5.612, 5.926, 21.184], [-8.178, 4.501, 21.267], [-10.936, 2.979, 21.118], [-8.36, 1.625, 21.114], [-10.986, 5.827, 21.042], [-13.604, 4.466, 21.12], [-0.198, 3.097, 21.113], [-13.641, 1.624, 21.076], [-0.276, 5.966, 21.053], [-2.887, 4.559, 21.142], [-2.972, 1.702, 21.041], [-4.656, 1.648, 21.822], [-4.621, 4.565, 22.42], [-7.263, 2.887, 21.986], [-9.905, 1.854, 22.183], [-7.229, 6.104, 22.128], [-9.688, 4.507, 22.4], [-12.512, 3.117, 22.199], [-15.293, 1.616, 21.86], [-12.653, 5.923, 21.863], [-15.288, 4.581, 21.841], [-2.264, 3.163, 22.574], [-2.297, 5.802, 22.622]]}, "structure_relaxed_in_r2scan": {"lattice_angstrom": [[0.0, 5.714, 0.0], [-16.008, 0.0, 0.0], [7.343, 2.469, 39.878]], "species": ["Pd", "Pd", "Pd", "Pd", "Pd", "Pd", "Pd", "Pd", "Pd", "Pd", "Pd", "Pd", "H", "H", "H", "H", "H", "H", "H", "H", "H", "H", "H", "In", "In", "Pd", "Pd", "Pd", "Pd", "Pd", "Pd", "Pd", "Pd", "Pd", "Pd", "In", "P", "P", "P", "In", "P", "Pd", "Pd", "Pd", "P", "P", "P", "Ga", "Ga", "Ga", "Ga", "P", "In", "In", "In", "In", "P", "P", "P", "P", "Ga", "P", "Ga", "P", "Ga", "P", "Ga", "P", "P", "In", "P", "In", "P", "In", "P", "In", "Ga", "P", "Ga", "P", "Ga", "P", "Ga", "P", "P", "In", "P", "In", "P", "In", "P", "In", "Ga", "P", "Ga", "P", "Ga", "P", "Ga", "P", "P", "In", "P", "In", "P", "In", "P", "In", "Ga", "P", "Ga", "P", "Ga", "P", "Ga", "P", "P", "P", "P", "P", "In", "In", "In", "In", "Ga", "Ga", "Ga", "P", "Ga", "P", "P", "P", "P", "Pd", "Pd", "In", "Pd", "Pd", "P", "P", "Pd", "Pd", "In", "H", "Pd", "Pd", "Pd", "Pd", "Pd", "Pd", "In", "In", "Pd", "Pd", "H", "H", "H", "H", "H", "H", "H", "H", "H", "H", "H", "Pd", "Pd", "Pd", "Pd", "Pd", "Pd", "Pd", "Pd", "Pd", "Pd", "Pd", "Pd", "H", "H", "H", "H", "H", "H", "H", "H", "H", "H", "H", "H", "Pd", "Pd", "Pd", "Pd", "Pd", "Pd", "Pd", "Pd", "Pd", "Pd", "Pd", "Pd", "H", "H", "H", "H", "H", "H", "H", "H", "H", "H", "H", "H", "Pd", "Pd", "Pd", "Pd", "Pd", "Pd", "Pd", "Pd", "Pd", "Pd", "Pd", "Pd", "H", "H", "H", "H", "H", "H", "H", "H", "H", "H", "H", "H"], "cartesian_positions_angstrom": [[-11.244, 3.42, -16.373], [-8.623, 1.972, -16.386], [-11.255, 0.547, -16.386], [-14.044, 4.785, -16.447], [-5.987, 3.435, -16.409], [-3.392, 4.938, -16.353], [-0.782, 3.636, -16.424], [-8.685, 4.817, -16.438], [-0.736, 0.76, -16.316], [-3.378, 2.012, -16.392], [-5.976, 0.614, -16.352], [-13.808, 1.926, -16.064], [-2.498, 3.491, -15.965], [-7.725, 0.53, -15.795], [-7.67, 3.409, -15.73], [-12.977, 0.341, -15.66], [-10.356, 4.846, -15.603], [-5.081, 4.829, -15.82], [-4.918, 2.296, -15.532], [-15.391, 1.651, -15.29], [-0.567, 4.986, -15.257], [-13.86, 3.533, -15.202], [-5.996, 0.573, -14.611], [-10.194, 1.932, -14.129], [-1.924, 1.837, -14.019], [-4.292, 3.298, -14.009], [-4.345, 0.447, -13.906], [-15.478, 3.188, -13.954], [-15.309, 0.339, -13.9], [-7.793, 3.289, -13.909], [-7.622, 0.43, -13.924], [-12.58, 3.375, -13.854], [-12.603, 0.47, -13.815], [-1.835, 4.871, -13.823], [-10.127, 4.937, -13.772], [-6.008, 1.996, -12.354], [-3.616, 4.649, -12.202], [-0.021, 4.647, -12.217], [-11.888, 4.748, -12.165], [-14.013, 2.014, -12.14], [-8.347, 4.709, -12.134], [-5.983, 4.675, -12.161], [-10.148, 3.208, -11.71], [-1.807, 3.189, -11.704], [-1.98, 1.43, -10.139], [-10.032, 1.47, -10.11], [-5.999, 1.2, -9.973], [-3.895, 5.723, -9.98], [-0.075, 5.715, -9.968], [-8.124, 5.752, -9.944], [-11.926, 5.756, -9.925], [-14.018, 1.206, -9.836], [-2.002, 2.805, -8.031], [-5.999, 2.876, -8.041], [-10.003, 2.829, -8.009], [-14.013, 2.917, -7.972], [-3.97, 4.394, -8.006], [-8.027, 4.401, -7.993], [-0.041, 4.397, -7.992], [-11.978, 4.402, -7.981], [-12.006, 0.0, -6.003], [-14.007, 1.308, -6.003], [-8.004, 0.0, -6.003], [-10.005, 1.308, -6.003], [-4.002, 0.0, -6.003], [-6.003, 1.308, -6.003], [0.0, 0.0, -6.003], [-2.001, 1.308, -6.003], [-12.006, 4.406, -4.002], [-14.007, 2.857, -4.002], [-8.004, 4.406, -4.002], [-10.005, 2.857, -4.002], [-4.002, 4.406, -4.002], [-6.003, 2.857, -4.002], [0.0, 4.406, -4.002], [-2.001, 2.857, -4.002], [-12.006, 0.0, -2.001], [-14.007, 1.308, -2.001], [-8.004, 0.0, -2.001], [-10.005, 1.308, -2.001], [-4.002, 0.0, -2.001], [-6.003, 1.308, -2.001], [0.0, 0.0, -2.001], [-2.001, 1.308, -2.001], [-12.006, 4.406, 0.0], [-14.007, 2.857, 0.0], [-8.004, 4.406, 0.0], [-10.005, 2.857, 0.0], [-4.002, 4.406, 0.0], [-6.003, 2.857, 0.0], [0.0, 4.406, 0.0], [-2.001, 2.857, 0.0], [-12.006, 0.0, 2.001], [-14.007, 1.308, 2.001], [-8.004, 0.0, 2.001], [-10.005, 1.308, 2.001], [-4.002, 0.0, 2.001], [-6.003, 1.308, 2.001], [0.0, 0.0, 2.001], [-2.001, 1.308, 2.001], [-12.006, 4.406, 4.002], [-14.007, 2.857, 4.002], [-8.004, 4.406, 4.002], [-10.005, 2.857, 4.002], [-4.002, 4.406, 4.002], [-6.003, 2.857, 4.002], [0.0, 4.406, 4.002], [-2.001, 2.857, 4.002], [-12.006, 0.0, 6.003], [-14.007, 1.308, 6.003], [-8.004, 0.0, 6.003], [-10.005, 1.308, 6.003], [-4.002, 0.0, 6.003], [-6.003, 1.308, 6.003], [0.0, 0.0, 6.003], [-2.001, 1.308, 6.003], [-8.011, 4.346, 7.913], [-3.96, 4.367, 7.909], [-0.021, 4.352, 7.985], [-12.021, 4.398, 8.017], [-5.968, 2.874, 7.973], [-10.042, 2.833, 8.047], [-14.013, 2.817, 8.083], [-1.993, 2.777, 8.097], [-7.945, 5.812, 9.686], [-4.048, 5.724, 9.814], [-0.05, 5.639, 9.963], [-5.966, 1.364, 9.972], [-11.974, 5.682, 10.029], [-9.993, 1.318, 10.086], [-14.042, 1.213, 10.074], [-2.047, 1.281, 10.218], [-4.088, 4.188, 11.653], [-10.499, 2.942, 11.705], [-8.282, 1.178, 11.94], [-8.012, 4.033, 11.96], [-5.67, 2.595, 11.94], [-2.176, 2.951, 11.935], [-0.492, 4.581, 12.167], [-11.902, 4.702, 12.25], [-2.521, 5.77, 12.463], [-14.221, 4.535, 12.644], [-14.223, 1.777, 12.579], [-6.887, 1.205, 13.071], [-9.952, 4.713, 13.8], [-4.575, 4.376, 13.894], [-0.161, 3.062, 14.015], [-12.299, 3.14, 14.0], [-0.073, 5.958, 14.074], [-12.404, 6.076, 14.061], [-4.195, 1.578, 14.104], [-9.927, 1.756, 14.112], [-7.227, 5.454, 14.16], [-7.214, 2.57, 14.241], [-7.519, 4.042, 15.232], [-15.556, 1.637, 15.193], [-3.433, 4.345, 15.259], [-15.569, 4.392, 15.194], [-13.116, 4.996, 15.603], [-13.059, 2.097, 15.401], [-5.864, 5.529, 15.328], [-1.529, 5.941, 15.545], [-7.622, 1.765, 15.878], [-1.697, 3.049, 15.642], [-9.797, 4.778, 15.632], [-14.072, 3.607, 16.184], [-14.129, 0.738, 16.229], [-3.338, 5.798, 16.26], [-3.388, 2.946, 16.325], [-5.924, 1.218, 16.381], [-0.861, 1.643, 16.411], [-8.83, 6.224, 16.337], [-11.507, 1.921, 16.407], [-0.829, 4.488, 16.453], [-8.92, 3.357, 16.333], [-5.997, 4.051, 16.421], [-11.423, 4.795, 16.499], [-2.557, 4.616, 17.916], [-2.987, 1.45, 17.436], [-5.671, 5.384, 17.636], [-8.121, 4.217, 18.034], [-5.468, 2.848, 17.689], [-8.221, 1.243, 18.077], [-10.594, 6.289, 17.264], [-13.582, 4.414, 17.836], [-10.587, 3.312, 17.244], [-13.575, 1.583, 17.775], [-0.137, 6.194, 17.93], [-0.194, 3.243, 17.841], [-4.501, 1.674, 18.71], [-4.413, 4.53, 18.751], [-7.22, 2.71, 18.661], [-9.931, 1.476, 18.767], [-7.145, 5.6, 18.743], [-9.761, 4.334, 18.904], [-12.536, 3.22, 18.744], [-15.17, 1.917, 18.67], [-12.63, 6.084, 18.726], [-15.168, 4.759, 18.671], [-1.839, 3.206, 18.804], [-1.862, 6.083, 18.741], [-3.951, 5.753, 20.082], [-3.502, 3.15, 19.83], [-6.192, 1.434, 19.498], [-9.342, 5.693, 20.11], [-6.503, 4.602, 20.376], [-9.235, 2.849, 19.933], [-11.59, 1.691, 19.641], [-14.229, 6.014, 19.706], [-11.446, 4.411, 19.925], [-13.977, 3.031, 19.892], [-1.301, 1.643, 20.142], [-1.257, 4.57, 20.229], [-5.642, 3.173, 21.113], [-5.538, 6.044, 21.09], [-8.135, 4.633, 21.338], [-10.976, 2.922, 21.14], [-8.342, 1.758, 21.107], [-10.997, 5.777, 21.05], [-13.634, 4.455, 21.09], [-0.23, 3.06, 21.111], [-13.646, 1.61, 21.1], [-0.248, 5.924, 21.055], [-2.875, 4.573, 21.127], [-2.952, 1.73, 21.07], [-4.628, 1.747, 21.825], [-4.83, 4.497, 22.871], [-7.224, 2.968, 21.933], [-9.915, 1.881, 22.223], [-7.283, 6.102, 22.126], [-9.664, 4.589, 22.392], [-12.422, 3.037, 22.252], [-15.337, 1.65, 21.851], [-12.731, 5.875, 21.785], [-15.316, 4.503, 21.812], [-2.291, 3.124, 22.543], [-2.363, 5.766, 22.508]]}}, {"contact_face": "(110)", "contact_strains_percent": [-1.5, -2.4], "area_angstrom2": 45.7, "formula": "H30Ga12In14P26Pd38", "electron_barrier_eV": 0.86, "hole_barrier_eV": 0.87, "interface_energy_J_per_m2": -0.27, "rough_electron_barriers_at_the_semiconductors_upper_and_lower_faces_from_the_field_in_its_middle_eV": [0.8, 0.93], "k_mesh": [4, 4, 1], "largest_force_eV_per_angstrom": 0.056, "relaxation_settled": true, "thickest_mixed_layer_angstrom": 4.4, "contact_atoms": 68, "contact_atoms_over_3.6_angstrom_from_the_semiconductors": 35, "structure_from_the_learned_potential": {"lattice_angstrom": [[4.002, 5.714, 0.0], [-4.002, 5.714, 0.0], [-0.165, 3.306, 39.843]], "species": ["H", "H", "H", "Pd", "Pd", "Pd", "Pd", "H", "H", "H", "Pd", "H", "Pd", "Pd", "H", "Pd", "H", "Pd", "Pd", "Pd", "H", "Pd", "In", "In", "P", "P", "P", "P", "Ga", "Ga", "In", "In", "P", "P", "Ga", "P", "Ga", "P", "P", "In", "P", "In", "Ga", "P", "Ga", "P", "P", "In", "P", "In", "Ga", "P", "Ga", "P", "P", "In", "P", "In", "Ga", "P", "Ga", "P", "P", "P", "In", "In", "Ga", "Ga", "P", "P", "Pd", "Pd", "Pd", "Pd", "P", "P", "Pd", "In", "Pd", "Pd", "Pd", "H", "In", "H", "Pd", "Pd", "H", "H", "Pd", "H", "Pd", "Pd", "Pd", "H", "H", "H", "Pd", "H", "Pd", "H", "Pd", "H", "Pd", "H", "Pd", "H", "Pd", "H", "Pd", "H", "Pd", "H", "Pd", "H", "Pd", "H", "Pd", "H", "Pd", "H"], "cartesian_positions_angstrom": [[2.34, 6.217, -17.224], [2.089, 3.337, -17.091], [-1.902, 3.155, -16.809], [0.039, 3.336, -16.846], [-0.035, 6.191, -16.788], [0.087, 0.482, -16.783], [0.04, 9.036, -16.761], [-1.951, 6.182, -16.372], [-0.294, 4.689, -15.772], [0.081, 10.546, -15.56], [-1.99, 4.748, -15.255], [1.098, 6.222, -15.285], [-2.003, 7.675, -15.239], [2.131, 7.653, -15.26], [-0.254, 8.089, -15.204], [2.111, 4.754, -15.182], [0.052, 1.909, -15.067], [0.076, 0.491, -13.701], [0.042, 9.035, -13.651], [0.045, 6.157, -13.654], [1.297, 4.712, -13.666], [0.054, 3.359, -13.601], [2.047, 7.64, -12.497], [-1.945, 7.689, -12.46], [-3.159, 4.778, -12.038], [-0.903, 4.767, -12.014], [2.001, 6.831, -10.099], [-1.999, 7.175, -9.954], [0.126, 11.41, -9.929], [-0.13, 5.698, -9.922], [2.003, 8.468, -8.094], [-1.996, 8.67, -7.947], [0.064, 10.102, -7.975], [-0.057, 4.385, -7.974], [4.002, 5.714, -6.003], [-2.001, 7.021, -6.003], [0.0, 5.714, -6.003], [2.001, 7.021, -6.003], [0.0, 10.119, -4.002], [2.001, 2.857, -4.002], [0.0, 4.406, -4.002], [-2.001, 2.857, -4.002], [4.002, 5.714, -2.001], [-2.001, 7.021, -2.001], [0.0, 5.714, -2.001], [2.001, 7.021, -2.001], [0.0, 10.119, 0.0], [2.001, 2.857, 0.0], [0.0, 4.406, 0.0], [-2.001, 2.857, 0.0], [4.002, 5.714, 2.001], [-2.001, 7.021, 2.001], [0.0, 5.714, 2.001], [2.001, 7.021, 2.001], [0.0, 10.119, 4.002], [2.001, 2.857, 4.002], [0.0, 4.406, 4.002], [-2.001, 2.857, 4.002], [4.002, 5.714, 6.003], [-2.001, 7.021, 6.003], [0.0, 5.714, 6.003], [2.001, 7.021, 6.003], [0.042, 10.056, 7.916], [-0.042, 4.361, 7.925], [-2.006, 8.553, 8.076], [2.013, 8.457, 8.092], [0.024, 11.396, 9.823], [0.047, 5.56, 9.909], [1.984, 6.903, 10.185], [-2.619, 7.676, 10.463], [-0.363, 7.907, 10.959], [2.122, 4.592, 11.352], [-1.953, 5.646, 11.408], [-1.757, 2.896, 11.776], [0.314, 9.928, 12.042], [-0.062, 4.456, 12.301], [0.946, 2.409, 12.734], [1.967, 6.601, 13.46], [-0.024, 8.498, 13.886], [-3.595, 5.581, 13.934], [-0.664, 5.8, 14.046], [1.175, 3.089, 14.378], [-1.695, 3.543, 15.091], [-2.206, 6.086, 14.992], [1.631, 4.67, 15.236], [-2.301, 7.659, 15.62], [-0.432, 10.873, 15.561], [-0.28, 7.905, 15.637], [3.154, 6.844, 16.19], [1.543, 6.212, 16.281], [-0.093, 9.486, 16.655], [-0.077, 6.522, 16.846], [-0.095, 3.668, 17.18], [-2.044, 6.675, 17.184], [1.796, 3.627, 17.104], [-2.401, 3.808, 17.387], [-1.996, 8.066, 18.458], [-0.119, 10.959, 18.674], [1.969, 5.204, 18.392], [-0.334, 2.412, 18.578], [1.792, 8.077, 18.426], [0.071, 5.222, 18.207], [-2.238, 5.275, 18.339], [-0.114, 8.066, 18.758], [-0.161, 3.817, 20.044], [1.997, 6.58, 19.568], [-0.112, 6.619, 19.968], [-2.199, 3.824, 20.285], [-0.086, 9.54, 19.98], [-2.076, 6.842, 19.963], [-0.138, 1.007, 19.868], [2.026, 3.785, 20.315], [-2.181, 5.23, 21.537], [-0.02, 7.798, 21.551], [-2.129, 8.05, 21.432], [-0.129, 10.93, 21.807], [1.916, 5.236, 21.481], [0.044, 2.386, 21.177], [1.863, 8.089, 21.558], [0.061, 5.208, 21.228]]}, "structure_relaxed_in_r2scan": {"lattice_angstrom": [[4.002, 5.714, 0.0], [-4.002, 5.714, 0.0], [-0.134, 3.334, 39.869]], "species": ["H", "H", "H", "Pd", "Pd", "Pd", "Pd", "H", "H", "H", "Pd", "H", "Pd", "Pd", "H", "Pd", "H", "Pd", "Pd", "Pd", "H", "Pd", "In", "In", "P", "P", "P", "P", "Ga", "Ga", "In", "In", "P", "P", "Ga", "P", "Ga", "P", "P", "In", "P", "In", "Ga", "P", "Ga", "P", "P", "In", "P", "In", "Ga", "P", "Ga", "P", "P", "In", "P", "In", "Ga", "P", "Ga", "P", "P", "P", "In", "In", "Ga", "Ga", "P", "P", "Pd", "Pd", "Pd", "Pd", "P", "P", "Pd", "In", "Pd", "Pd", "Pd", "H", "In", "H", "Pd", "Pd", "H", "H", "Pd", "H", "Pd", "Pd", "Pd", "H", "H", "H", "Pd", "H", "Pd", "H", "Pd", "H", "Pd", "H", "Pd", "H", "Pd", "H", "Pd", "H", "Pd", "H", "Pd", "H", "Pd", "H", "Pd", "H", "Pd", "H"], "cartesian_positions_angstrom": [[2.365, 6.16, -17.237], [2.08, 3.295, -17.128], [-2.051, 3.235, -17.117], [0.065, 3.326, -16.906], [-0.012, 6.187, -16.746], [0.101, 0.487, -16.764], [0.06, 9.018, -16.768], [-1.887, 6.17, -16.318], [-0.368, 4.653, -15.846], [0.07, 10.5, -15.698], [-1.971, 4.784, -15.17], [1.118, 6.269, -15.27], [-2.002, 7.71, -15.246], [2.154, 7.701, -15.278], [-0.289, 8.142, -15.198], [2.116, 4.78, -15.185], [0.052, 1.896, -15.163], [0.094, 0.533, -13.713], [0.06, 9.058, -13.658], [0.059, 6.198, -13.688], [1.273, 4.762, -13.702], [0.061, 3.378, -13.613], [2.063, 7.646, -12.487], [-1.931, 7.707, -12.443], [-3.162, 4.803, -12.047], [-0.903, 4.79, -12.022], [1.998, 6.825, -10.086], [-2.003, 7.164, -9.935], [0.118, 11.401, -9.925], [-0.128, 5.693, -9.916], [2.002, 8.464, -8.096], [-1.996, 8.66, -7.942], [0.06, 10.095, -7.96], [-0.054, 4.378, -7.959], [4.002, 5.714, -6.003], [-2.001, 7.021, -6.003], [0.0, 5.714, -6.003], [2.001, 7.021, -6.003], [0.0, 10.119, -4.002], [2.001, 2.857, -4.002], [0.0, 4.406, -4.002], [-2.001, 2.857, -4.002], [4.002, 5.714, -2.001], [-2.001, 7.021, -2.001], [0.0, 5.714, -2.001], [2.001, 7.021, -2.001], [0.0, 10.119, 0.0], [2.001, 2.857, 0.0], [0.0, 4.406, 0.0], [-2.001, 2.857, 0.0], [4.002, 5.714, 2.001], [-2.001, 7.021, 2.001], [0.0, 5.714, 2.001], [2.001, 7.021, 2.001], [0.0, 10.119, 4.002], [2.001, 2.857, 4.002], [0.0, 4.406, 4.002], [-2.001, 2.857, 4.002], [4.002, 5.714, 6.003], [-2.001, 7.021, 6.003], [0.0, 5.714, 6.003], [2.001, 7.021, 6.003], [0.052, 10.064, 7.924], [0.021, 4.374, 7.945], [-1.964, 8.522, 8.11], [2.057, 8.508, 8.043], [0.004, 11.374, 9.855], [0.033, 5.549, 9.974], [1.942, 6.884, 10.061], [-2.72, 7.68, 10.477], [-0.467, 7.993, 10.897], [2.192, 4.817, 11.614], [-1.967, 5.676, 11.445], [-1.657, 2.962, 11.503], [0.373, 9.848, 12.063], [-0.063, 4.521, 12.395], [0.97, 2.468, 12.822], [2.094, 6.941, 13.48], [-0.082, 8.555, 13.899], [-3.645, 5.56, 13.955], [-0.638, 5.918, 14.104], [0.904, 2.997, 14.543], [-1.84, 3.825, 15.289], [-2.274, 6.748, 13.876], [1.653, 4.642, 14.869], [-2.41, 7.557, 15.64], [-0.534, 10.951, 15.586], [-0.544, 7.539, 15.476], [2.927, 6.9, 16.163], [1.416, 5.962, 16.058], [-0.248, 9.489, 16.593], [-0.037, 6.484, 16.86], [0.003, 3.64, 17.17], [-1.963, 6.678, 17.178], [1.928, 3.69, 17.329], [-2.683, 3.702, 17.478], [-1.953, 8.014, 18.5], [-0.12, 10.965, 18.707], [2.034, 5.193, 18.413], [-0.251, 2.514, 18.658], [1.832, 8.093, 18.486], [0.136, 5.237, 18.261], [-2.282, 5.227, 18.268], [-0.062, 8.023, 18.882], [-0.091, 3.778, 20.054], [2.044, 6.612, 19.568], [-0.06, 6.56, 19.959], [-2.133, 3.756, 20.352], [-0.081, 9.485, 20.083], [-2.157, 6.58, 19.576], [-0.098, 0.966, 19.911], [2.017, 3.712, 20.366], [-2.142, 5.191, 21.529], [-0.193, 7.725, 21.366], [-2.104, 8.036, 21.524], [-0.122, 10.828, 21.566], [1.951, 5.212, 21.514], [0.032, 2.388, 21.215], [1.942, 8.074, 21.591], [0.089, 5.209, 21.375]]}}], "notes_on_the_results": {"notes": ["in all of its cells the two crystals have mixed, so the interface isn't abrupt: the barrier there is that of the mixed layer found, and not of the contact's own crystal and face, and the interface energy includes the heat of that reaction, as far as this thin cell and short search let it go", "the search could add or remove atoms at the chemical potentials given, as if from a reservoir, and the interface energy includes what that gained; had the two crystals been their only source, with pure elements left over or the alloy's proportions shifted, the same cells would give −0.28 J/m², or less if those elements reacted in turn"]}, "run_times": ["structure search with the learned potential PET-MAD, 4 runs (120 to 237 atoms): 541 to 1,277 s each on 16 vCPUs (AMD EPYC, Intel Xeon).", "r²SCAN relaxation in our DFT code, 2 runs (120 to 237 atoms): 131 to 568 s each on 16 vCPUs (AMD EPYC).", "r²SCAN single point in our DFT code (237 atoms): 326 s on 60 vCPUs (AMD EPYC).", "r²SCAN single point in our DFT code (120 atoms): 124 s on 16 vCPUs (AMD EPYC)."]}